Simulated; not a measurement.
{"formula": "FeSn2(CN)6", "space_group": "P-3", "property": "Seebeck coefficient against doping and temperature", "of": {"carriers": "holes"}, "method": {"name": "Boltzmann equation at a constant relaxation time, on HSE06's bands with spin–orbit coupling", "program": "The DFT code and BoltzTraP2 26.3.1", "known_error": "In our only tests with gaps over 1 eV in r²SCAN, on three oxides and TiCoSb, whose gaps reach 2.2 eV, it fell short of all 14 measured coefficients, typically by a third. Our tests had bands that were fitted to HSE06's levels at fewer k-points."}, "notes": ["Each mass is that of one parabolic band with as many holes and the same conductivity or Seebeck coefficient.", "The values without an axis are for grains of all orientations side by side.", "While one sign of carrier conducts, the coefficient depends on how the relaxation time changes with energy, and not on its length. The second set of values has scattering in proportion to the density of states, which in doped crystals missed measurements by more, nearly always falling short, and sometimes had the wrong sign.", "Doping only moves the Fermi level in the static crystal's bands, which is crude at 10²¹ per cm³. Phonon drag and polarons are left out, and whether the crystal can be so doped or so heated isn't calculated.", "The remaining notes are on the crystal's structure and ground state.", "The gap in r²SCAN+rVV10 is typically 20 to 30% too narrow, by our tests."], "caution": "Some of these results are doubtful; see the notes after them.", "structure": {"cell": {"a": 7.132, "c": 5.217}, "sites": [["Fe", "1a", 0, 0, 0], ["Sn", "2d", "1/3", "2/3", 0.4143], ["C", "6g", 0.0775, 0.2459, 0.8002], ["N", "6g", 0.1217, 0.4038, 0.6859]], "relaxed_in": "r²SCAN+rVV10", "starting_structure": "a calculated one from the Materials Project"}, "values": {"net_doping_per_cm3": [1e+18, 1e+19, 1e+20, 1e+21], "seebeck_coefficient_microvolt_per_K": {"300 K": [666, 470, 284, 138], "600 K": [783, 585, 388, 200], "900 K": [822, 624, 426, 230]}, "seebeck_coefficient_with_scattering_by_density_of_states_microvolt_per_K": {"300 K": [550, 353, 167, 56], "600 K": [689, 491, 297, 136], "900 K": [763, 565, 368, 186]}, "seebeck_coefficient_by_axis_microvolt_per_K": {"a": {"300 K": [682, 485, 298, 143], "600 K": [791, 593, 396, 206], "900 K": [828, 630, 432, 235]}, "c": {"300 K": [648, 451, 266, 131], "600 K": [771, 572, 376, 191], "900 K": [812, 614, 416, 220]}}, "conductivity_over_relaxation_time_1e18_per_ohm_m_s": {"300 K": [0.012, 0.12, 1.2, 11], "600 K": [0.0098, 0.098, 0.97, 9.0], "900 K": [0.0082, 0.082, 0.81, 7.7]}, "conductivity_over_relaxation_time_by_axis_1e18_per_ohm_m_s": {"a": {"300 K": [0.01, 0.1, 1.0, 9.8], "600 K": [0.0089, 0.088, 0.88, 8.4], "900 K": [0.0077, 0.077, 0.76, 7.3]}, "c": {"300 K": [0.017, 0.17, 1.6, 12], "600 K": [0.012, 0.12, 1.1, 10], "900 K": [0.0092, 0.092, 0.92, 8.6]}}, "fermi_level_below_the_valence_band_top_eV": {"300 K": [-0.12, -0.06, 0.0, 0.09], "600 K": [-0.33, -0.21, -0.09, 0.05], "900 K": [-0.55, -0.38, -0.2, 0.0]}, "conductivity_mass_in_electron_masses": {"300 K": [2.3, 2.3, 2.3, 2.6], "600 K": [2.9, 2.9, 2.9, 3.1], "900 K": [3.4, 3.4, 3.5, 3.6]}, "seebeck_mass_in_electron_masses": {"300 K": [3.8, 3.9, 4.2, 5.4], "600 K": [4.7, 4.7, 4.7, 4.8], "900 K": [4.3, 4.3, 4.2, 4.1]}, "highest_power_factor_over_relaxation_time_1e10_W_per_m_K2_s": {"300 K": 20, "600 K": 36, "900 K": 41}, "doping_at_that_power_factor_per_cm3": {"300 K": 1e+21, "600 K": 1e+21, "900 K": 1e+21}, "seebeck_coefficient_at_that_power_factor_microvolt_per_K": {"300 K": 138, "600 K": 200, "900 K": 230}, "gap_of_these_bands_eV": 4.71}, "ground_state": {"method": "r²SCAN+rVV10", "program": "dft", "energy_above_hull_meV_per_atom": 249, "magnetic_order": "none"}, "notes_on_the_results": {"notes": ["HSE06's levels were calculated at every k-point. A rough fit to them, from r²SCAN's bands, served only to choose the first of those k-points.", "The bands have a gap of 4.71 eV, against a gap of 3.74 eV in r²SCAN with spin–orbit coupling.", "Within 0.3 eV of their top, the valence bands have maxima at A (one valley), at a point near k = (0.67, −0.33, 0.25) (2 valleys, 0.05 eV lower) and at a point near k = (0.67, −0.33, 0.25) (2 valleys, 0.09 eV lower). Here k is in the reciprocal axes of the conventional cell. Valleys with a barrier of under 15 meV between them count as one. Where two bands cross, the interpolation can make the crossing look like a valley.", "The sums count the calculated bands' states within 1.2 eV of the band edges, with BoltzTraP2's limit on the Fermi function's argument (fd._FD_XMAX) set to 60. For the second set, our script finds the mean squared velocity at each energy in bins of 0.005 meV, on up to eight randomly shifted k-meshes.", "BoltzTraP2 interpolated the bands from 180 k-points that symmetry leaves distinct, and misses further points near the edges by about 1 meV. As a check, the sums were repeated with those further points in the interpolation, with other random shifts. That changes the given tables of Seebeck coefficients and conductivities by 1% or less, with a coefficient's size taken as at least 86 μV/K and at most 500.", "The highest power factor is sought among the dopings of 10¹⁷ to 10²¹ per cm³ that give the coefficient the carriers' own sign, and leave the Fermi level within 0.5 eV of the gap. At 300, 600 and 900 K it is still rising at one of those limits."]}, "run_times": {"this_property": ["r²SCAN single point, 2 runs (15 atoms): 7 s (48 k-points) and 16 s (162 k-points) on 4 vCPUs (Intel Xeon).", "r²SCAN single point with band energies, 2 runs (15 atoms, 48 k-points, bands at 69 k-points): 9 s each on 4 vCPUs.", "r²SCAN+SOC single point with band energies, 5 runs (15 atoms, 48 k-points): from 10 s (bands at 6 k-points) to 23 s (bands at 81 k-points) on 16 vCPUs (AMD EPYC), summing to 85 s.", "Gaussian-process model of a hybrid's correction to the bands, 4 runs: 1 to 2 s each on 4 vCPUs (AMD EPYC), summing to 6 s.", "HSE06+SOC single point with band energies, 3 runs (15 atoms, 18 k-points, light settings): from 2.4 min (bands at 16 k-points) to 3.1 min (bands at 20 k-points) on 16 vCPUs (AMD EPYC), summing to 8.1 min.", "HSE06+SOC single point with band energies, 3 runs (15 atoms, 18 k-points, light settings): from 2.2 min (bands at 9 k-points) to 15 min (bands at 107 k-points) on 16 vCPUs (Intel Xeon), summing to 26 min.", "BoltzTraP2, band interpolation and Boltzmann transport, 2 runs (15 atoms, 11 bands): 26 s (220 irreducible k-points) and 28 s (180 irreducible k-points) on 4 vCPUs (AMD EPYC).", "BoltzTraP2, band interpolation and search for valleys (15 atoms, 11 bands, 180 irreducible k-points): 2 s on 4 vCPUs (AMD EPYC).", "Together these used 9.5 vCPU-hours."]}}